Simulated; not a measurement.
{"formula": "Ca3In12Sn", "space_group": "P4/mmm", "property": "Mössbauer parameters", "of": {"nucleus": "119Sn"}, "method": {"name": "r²SCAN", "program": "dft", "known_error": "In our tests its isomer shifts missed 27 measured ones by 0.12 mm/s on average, and its splittings were typically a quarter off, and too large for tin(II)."}, "notes": ["The parameters are for atoms at rest. Velocities are for the γ ray of 23.87 keV. The splitting has the sign of eQVzz, for the excited level's tabulated quadrupole moment Q of −132 mb (Stone, IAEA, INDC(NDS)-0833, 2021).", "The isomer shift is against CaSnO₃ or SnO₂, from the density at the nucleus by a straight line that is fitted to the measured shifts of 27 sites. How well it ranks similar crystals hasn't been tested.", "Spin–orbit coupling is left out, which can move the gradients at and beside In and Sn. In our tests it moved some heavy elements' by next to nothing, and Bi's in Bi₂Se₃ by over half.", "The remaining notes are on the crystal's structure and ground state.", "r²SCAN puts grey tin, the reference for Sn, about 0.1 eV per atom too far below white tin, the metal (against the real difference in Mehl et al., arXiv:2010.07168). So a metal's formation energy can be about 0.1 eV too high for each Sn atom, as our fit to measured intermetallics also finds, with a wide scatter. That changes its energy above the hull only where elemental Sn is a competing phase."], "structure": {"cell": {"a": 4.694, "c": 18.904}, "sites": [["Ca", "1a", 0, 0, 0], ["Ca", "2g", 0, 0, 0.2491], ["In", "1c", 0.5, 0.5, 0], ["In", "1d", 0.5, 0.5, 0.5], ["In", "2h", 0.5, 0.5, 0.244], ["In", "4i", 0, 0.5, 0.1243], ["In", "4i", 0, 0.5, 0.3748], ["Sn", "1b", 0, 0, 0.5]], "relaxed_in": "r²SCAN", "starting_structure": "a calculated one from the Alexandria database"}, "values": {"sites": {"Sn": {"isomer_shift_mm_per_s": 2.94, "quadrupole_splitting_mm_per_s": -0.48, "Vzz_1e21_V_per_m2": 5.81, "asymmetry": 0, "Vzz_axis": "along c"}}}, "ground_state": {"method": "r²SCAN", "program": "dft", "energy_above_hull_meV_per_atom": 50, "magnetic_order": "none"}, "notes_on_the_results": {"notes": ["At Sn, a coarser mesh of k-points changes the quadrupole splitting by 0.08 mm/s.", "By Löwdin's projections, Sn's valence shell holds 1.60 s and 2.19 p electrons, of which the p orbital along the axis of Vzz holds 0.68 electrons, and the two across it 0.76 each on average. These counts move charge from anions to cations, so they compare only between sites with like neighbours, and to about 0.03 electron. In our tests an imbalance of under 0.2 electron followed the gradient poorly. In a few test crystals an s electron was worth about +3.6 mm/s of shift, and a p electron −0.4."]}, "run_times": {"this_property": ["r²SCAN single point with electric field gradients, 2 runs (16 atoms): 8 s (256 k-points) and 26 s (484 k-points) on 16 vCPUs.", "r²SCAN single point (16 atoms, 512 k-points): 22 s on 16 vCPUs (AMD EPYC).", "Together these used 15 vCPU-minutes."]}}